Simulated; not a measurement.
{"formula": "C13H22O", "space_group": "P-1", "property": "refractive index and optical absorption", "method": {"name": "r²SCAN+rVV10 by independent particles, moved to HSE06's gap, without excitons, local fields, phonons or spin–orbit coupling", "program": "dft", "known_error": "In our tests on three crystals of molecules or rare-gas atoms the refractive index was 6 to 9% too high, partly because their relaxed cells are denser than the measured ones."}, "notes": ["The onsets rest on HSE06's gap, which is too narrow in such crystals, and leave out excitons, which lower a real edge and so take back much of that error, or reverse it. In our two tests, that gap lay 0.3 and 0.4 eV above the measured edge of absorption.", "Coordinates of k are in the reciprocal axes of the conventional cell.", "The remaining notes are on the crystal's structure and ground state.", "In a crystal of molecules, the gap in r²SCAN+rVV10 was typically 35 to 45% narrower than by G₀W₀ in our tests."], "structure": {"cell": {"a": 6.238, "b": 7.063, "c": 13.783, "alpha": 80.99, "beta": 80.47, "gamma": 82.22}, "sites": [["C", "2i", 0.0096, 0.2621, 0.4338], ["C", "2i", 0.0206, 0.3145, 0.2136], ["C", "2i", 0.0463, 0.6912, 0.1709], ["C", "2i", 0.0655, 0.2626, 0.9229], ["C", "2i", 0.1354, 0.4808, 0.1768], ["C", "2i", 0.1248, 0.2716, 0.7386], ["C", "2i", 0.212, 0.2969, 0.2613], ["C", "2i", 0.228, 0.8199, 0.163], ["C", "2i", 0.235, 0.2542, 0.3698], ["C", "2i", 0.3654, 0.3834, 0.1753], ["C", "2i", 0.3748, 0.392, 0.3993], ["C", "2i", 0.3508, 0.0474, 0.3844], ["C", "2i", 0.4734, 0.2661, 0.094], ["H", "2i", 0.0281, 0.2168, 0.5118], ["H", "2i", 0.0925, 0.8335, 0.5877], ["H", "2i", 0.0498, 0.7129, 0.0101], ["H", "2i", 0.0763, 0.5922, 0.5731], ["H", "2i", 0.05, 0.3005, 0.6707], ["H", "2i", 0.1352, 0.1113, 0.9314], ["H", "2i", 0.156, 0.9698, 0.161], ["H", "2i", 0.1974, 0.353, 0.917], ["H", "2i", 0.1936, 0.1203, 0.7474], ["H", "2i", 0.2569, 0.3627, 0.7298], ["H", "2i", 0.3158, 0.7845, 0.227], ["H", "2i", 0.302, 0.542, 0.3865], ["H", "2i", 0.2581, 0.9467, 0.3608], ["H", "2i", 0.3469, 0.807, 0.0961], ["H", "2i", 0.3529, 0.1991, 0.0659], ["H", "2i", 0.363, 0.0027, 0.463], ["H", "2i", 0.387, 0.3564, 0.4785], ["H", "2i", 0.4043, 0.8454, 0.8781], ["H", "2i", 0.4782, 0.4682, 0.1971], ["H", "2i", 0.54, 0.3791, 0.3579], ["H", "2i", 0.5575, 0.3581, 0.0323], ["H", "2i", 0.515, 0.0394, 0.3419], ["O", "2i", 0.1606, 0.7401, 0.776]], "relaxed_in": "r²SCAN+rVV10", "starting_structure": "a measured one from the Crystallography Open Database"}, "values": {"refractive_index_at_long_wavelengths": 1.6, "electronic_permittivity": 2.55, "refractive_index_at_589_nm": 1.61, "refractive_index_at_589_nm_by_polarisation": {"at 39° from c": 1.55, "at 41° from b": 1.64, "at 12° from a": 1.64}, "birefringence_at_long_wavelengths": 0.082, "birefringence_at_589_nm": 0.09, "abbe_number": 53, "onset_of_direct_absorption_at_1_per_μm_eV": 6.17, "onset_above_band_gap_eV": 0.01, "onset_of_direct_absorption_at_10_per_μm_eV": 6.55, "direct_absorption_at_589_nm_per_μm": 0, "efficiency_of_an_ideal_solar_cell_0.5_μm_thick_by_direct_absorption_percent": 0.0}, "ground_state": {"method": "r²SCAN+rVV10", "program": "dft", "energy_above_hull_meV_per_atom": 133, "magnetic_order": "none"}, "notes_on_the_results": {"notes": ["Every transition is moved up by 1.20 eV, which makes the least direct gap 6.17 eV, as in HSE06. That is also its band gap, to within 0.02 eV.", "The transition across r²SCAN+rVV10's least direct gap, at the zone-boundary point k = (0, 0, 0.5), is weak: its Kane energy 2|p|²/m is 0.32 eV, as a mean over polarisations. That is summed over the 2 transitions within about 0.03 eV of the lowest. The first transition at that point whose mean Kane energy is 1 eV or more lies 0.50 eV higher.", "Some polarisation reaches 1 per μm at 6.17 eV, and at 6.61 eV all of them do, a spread of 0.44 eV. The first polarisation lies at 44° from b and the last at 22° from c, 73° apart.", "Up to 13 eV, the mean ε₂, smoothed by 0.1 eV, has a peak of 2.8 at 6.9 eV.", "The remaining notes are on the crystal's structure and ground state.", "Its volume ends 8% smaller than in the measured structure from which it began. The calculation leaves out thermal and zero-point expansion."]}, "run_times": {"this_property": ["HSE06 single point with band energies (72 atoms, 12 k-points, bands at 6 k-points): 88 s on 16 vCPUs (Intel Xeon).", "r²SCAN+rVV10 single point with independent-particle optics (72 atoms, 32 k-points, 236 bands, k·p interpolation between the k-points): 77 s on 16 vCPUs (Intel Xeon).", "r²SCAN+rVV10 single point with independent-particle optics (72 atoms, 32 k-points, 1 k-point for the optics, 109 empty bands): 59 s on 16 vCPUs (Intel Xeon).", "Together these used 60 vCPU-minutes."]}}